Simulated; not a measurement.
{"formula": "CsScGeBr6", "space_group": "P312", "property": "electric field gradients and quadrupole couplings", "method": {"name": "r²SCAN+rVV10", "program": "dft", "known_error": "In our tests on 74 crystals, 83 quadrupole couplings of various elements lay typically 10% from the measured ones, and within 25% four times in five, though small ones can be far off."}, "notes": ["The gradients are for atoms at rest. Vzz is the tensor's principal value of largest size. A coupling is the size of eQVzz/h, for the isotope's tabulated quadrupole moment Q (Stone, IAEA, INDC(NDS)-0833, 2021).", "The remaining notes are on the crystal's structure and ground state.", "The gap of a halide in r²SCAN+rVV10 is typically 25 to 35% too narrow, by our tests."], "structure": {"cell": {"a": 7.011, "c": 8.038}, "sites": [["Cs", "1a", 0, 0, 0], ["Sc", "1d", "1/3", "2/3", 0.5], ["Ge", "1f", "2/3", "1/3", 0.5], ["Br", "6l", 0.0143, 0.3723, 0.6923]], "relaxed_in": "r²SCAN+rVV10", "starting_structure": "a calculated one from the Alexandria database"}, "values": {"sites": {"Cs": {"Vzz_1e21_V_per_m2": -5.54, "asymmetry": 0.0, "isotope": "133Cs", "quadrupole_coupling_size_MHz": 0.46, "highest_NQR_line_MHz": 0.099}, "Sc": {"Vzz_1e21_V_per_m2": -0.184, "asymmetry": 0.0, "isotope": "45Sc", "quadrupole_coupling_size_MHz": 0.981, "highest_NQR_line_MHz": 0.21}, "Ge": {"Vzz_1e21_V_per_m2": -0.162, "asymmetry": 0.0, "isotope": "73Ge", "quadrupole_coupling_size_MHz": 0.767, "highest_NQR_line_MHz": 0.128}, "Br": {"Vzz_1e21_V_per_m2": -14.5, "asymmetry": 0.43, "Vzz_axis": "at 89° to its shortest bond (to Sc)", "isotope": "79Br", "quadrupole_coupling_size_MHz": 108, "highest_NQR_line_MHz": 55.7}}}, "ground_state": {"method": "r²SCAN+rVV10", "program": "dft", "energy_above_hull_meV_per_atom": 48, "magnetic_order": "none"}, "notes_on_the_results": {"notes": ["By Löwdin's projections, Br's p orbital along the axis of Vzz holds 1.90 electrons, and the two across it 1.74 each on average. These counts move charge from anions to cations, so they compare only between sites with like neighbours, and to about 0.03 electron. In our tests an imbalance of under 0.2 electron followed the gradient poorly."]}, "run_times": {"this_property": ["r²SCAN+rVV10 single point with electric field gradients (9 atoms, 150 k-points): 16 s on 4 vCPUs (AMD EPYC).", "r²SCAN+rVV10 single point (9 atoms, 150 k-points): 19 s on 4 vCPUs (AMD EPYC).", "Together these used 2.3 vCPU-minutes."]}}